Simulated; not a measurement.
{"formula": "PrSF", "space_group": "P4/nmm", "property": "dielectric response", "method": {"name": "r²SCAN perturbation theory, at 0 K", "program": "our DFT code", "known_error": "In our tests against measurements, in r²SCAN, electronic permittivities of main-group and closed-shell compounds were typically 4% too high (65 crystals), and static ones under 20 were 4% off (85, mostly measured at room temperature), but no tested crystal had 4f in the core without being an oxide."}, "notes": ["The indices and the reflectance, at normal incidence, hold well below the gap and above the vibrations, and the polarisability is by Clausius and Mossotti's relation. A single permittivity is a mean over directions, and the single index and the reflectance follow from the mean electronic permittivity. The principal indices are listed lowest first, and the birefringence is their spread.", "Tensors have x along a and y in the plane of a and b, and a Born tensor is that of the atom at its site's listed position, with a row for each direction of the field.", "The listed frequencies are harmonic, at Γ and transverse, with each degenerate set given once. Stability away from Γ wasn't calculated.", "The remaining notes are on the crystal's structure and ground state.", "Pr is calculated as trivalent, with its 4f electrons held in the core, so their moment and levels are left out. Its PAW file is pslibrary's, regenerated with an added f projector that was set by agreement with VASP.", "Pr's filled 4f level can really lie above the anions' bands, and narrow the gap greatly.", "The gap in r²SCAN is typically 20 to 30% too narrow, by our tests."], "structure": {"origin_choice": 2, "cell": {"a": 3.988, "c": 6.969}, "sites": [["Pr", "2c", 0.25, 0.25, 0.2285], ["S", "2c", 0.25, 0.25, 0.6495], ["F", "2a", 0.75, 0.25, 0]], "relaxed_in": "r²SCAN", "starting_structure": "a measured one from the Crystallography Open Database"}, "values": {"static_permittivity": 14.9, "electronic_permittivity": 5.31, "ionic_permittivity": 9.56, "refractive_index": 2.3, "principal_refractive_indices": [2.126, 2.389, 2.389], "birefringence": 0.263, "reflectance_below_the_gap": 0.156, "electronic_polarisability_Å3_per_formula_unit": 7.8, "static_permittivity_tensor": [[15.5, 0, 0], [0, 15.5, 0], [0, 0, 13.6]], "electronic_permittivity_tensor": [[5.71, 0, 0], [0, 5.71, 0], [0, 0, 4.52]], "born_charges_e": [{"site": "Pr", "mean": 4.06, "tensor": [[4.15, 0, 0], [0, 4.15, 0], [0, 0, 3.89]]}, {"site": "S", "mean": -2.38, "tensor": [[-2.77, 0, 0], [0, -2.77, 0], [0, 0, -1.6]]}, {"site": "F", "mean": -1.68, "tensor": [[-1.38, 0, 0], [0, -1.38, 0], [0, 0, -2.29]]}], "infrared_active_frequencies_cm-1": [199, 204, 213, 348], "permittivity_that_each_adds": [2.79, 6.15, 0.4, 0.22], "other_optical_frequencies_cm-1": [94, 168, 237, 263, 266, 296], "highest_polar_longitudinal_frequency_cm-1": 405}, "measured": ["Measured: refractive index 2.1 (tetragonal, PbFCl type, least principal value, immersion).", "Measured: refractive index 2.1 (at 589 nm, middle principal value)."], "ground_state": {"method": "r²SCAN", "program": "our DFT code", "energy_above_hull_meV_per_atom": 0, "magnetic_order_without_4f_moments": "none"}, "notes_on_the_results": {"notes": ["Of the 9.56 that the ions add to the mean permittivity, 6.15 comes from the vibration at 204 cm⁻¹ (kinetic energy 71% S and 24% Pr) and 2.79 from that at 199 cm⁻¹ (53% S, 26% Pr and 20% F). The polar vibrations' mean frequency, weighted by what each adds and taken over inverse squares, is 204 cm⁻¹.", "The lowest optical vibration's kinetic energy is 94% Pr, and the highest one's 70% F and 30% S.", "The structure's symmetry forbids piezoelectricity."]}, "run_times": {"this_property": ["Our DFT code, r²SCAN DFPT Γ-point phonons, permittivity and Born charges with their ground state (6 atoms, 128 k-points, 128-point k-mesh for the field's response in a reduced basis, 480-point k-mesh for the sum of the electric susceptibility): 2.1 min on 4 vCPUs (AMD EPYC)."]}}